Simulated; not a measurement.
{"formula": "Zn3In2Te6", "space_group": "R3", "property": "orbital make-up of the electronic states", "method": {"name": "r²SCAN+rVV10, with Löwdin's projections of the states", "program": "our DFT code", "known_error": "In our tests on 61 crystals, our DFT code and VASP agreed within 0.05 eV on a centre and 1 point on a share nine times in ten, but another choice of orbitals often changes a share by 10 to 60% of itself, and typically moves a centre by 0.1 eV, or by 0.3 for an early metal's d and 0.7 for a metal's p."}, "notes": ["Our DFT code projects the states on free atoms' orbitals, made orthogonal by Löwdin's method, and our own script averages over energy, so counts and shares are approximate.", "A shell's centre is the mean energy of the middle 80% of its filled states, over all its element's atoms, and its marks are the means around their 10% and 90% points. Its count includes its share of the bonds, so a formally empty shell has one too.", "In our tests against measurement (in arXiv:1505.05245 and arXiv:2007.11150), r²SCAN put the d states of Zn and Cd 1.6 to 3.2 eV too high.", "Energies are from the valence-band top, and states are counted down to −17 eV. A shell may have gaps between its marks, so its centre is a mean and needn't be a level. Weight in a distant band can pull a mark far out, and the centre too.", "The shares of the highest filled and the lowest empty state are means over any states that are degenerate with them. Those within 0.3 eV can differ, since a flatter band nearby can outweigh that state.", "The rest of the states lies in shells that aren't named, such as most elements' outer s, or in no orbital, as between the atoms. Most metals' empty p shells aren't projected on, so their neighbours' counts and shares take in part of that weight.", "These states are calculated without spin–orbit coupling, which would split In 5p and Te 5p.", "The remaining notes are on the crystal's structure and ground state.", "The gap in r²SCAN+rVV10 is typically 20 to 30% too narrow, by our tests.", "With spin–orbit coupling a gap in r²SCAN+rVV10 is usually too narrow, so it needn't be nearer the real one than the gap without."], "structure": {"cell": {"a": 7.488, "c": 21.419}, "sites": [["Zn", "9b", 0.0026, 0.3141, 0], ["In", "3a", 0, 0, 0.1635], ["In", "3a", 0, 0, 0.4965], ["Te", "3a", 0, 0, 0.2959], ["Te", "3a", 0, 0, 0.6279], ["Te", "3a", 0, 0, 0.949], ["Te", "9b", 0.0006, 0.296, 0.7892]], "relaxed_in": "r²SCAN+rVV10", "starting_structure": "a calculated one, made by putting other elements into a structure from the Materials Project or the Crystallography Open Database and relaxing it with the learned potential PET-OMat"}, "values": {"filled_shells": {"Zn 3d": {"electrons_per_atom": 10.0, "centre_eV": -6.85, "lower_mark_eV": -7.0, "upper_mark_eV": -6.7}, "In 5s": {"electrons_per_atom": 1.1, "centre_eV": -6.16, "lower_mark_eV": -11.4, "upper_mark_eV": -3.8}, "In 5p": {"electrons_per_atom": 1.8, "centre_eV": null, "lower_mark_eV": null, "upper_mark_eV": -1.4}, "Te 5s": {"electrons_per_atom": 1.8, "centre_eV": -10.96, "lower_mark_eV": -11.7, "upper_mark_eV": -7.3}, "Te 5p": {"electrons_per_atom": 4.7, "centre_eV": -2.34, "lower_mark_eV": -5.1, "upper_mark_eV": -0.7}}, "shares_within_0.3_eV_of_the_valence_band_top_percent": {"Te 5p": 92, "Zn 3d": 2, "In 5p": 2, "Te 5s": 1, "the rest": 3}, "shares_within_0.3_eV_of_the_conduction_band_bottom_percent": {"Te 5p": 42, "In 5s": 42, "Te 5s": 9, "In 5p": 2, "the rest": 4}, "shares_of_the_highest_filled_state_percent": {"Te 5p": 93, "Zn 3d": 2, "Te 5s": 1, "In 5p": 1, "the rest": 2}, "shares_of_the_lowest_empty_state_percent": {"In 5s": 45, "Te 5p": 37, "Te 5s": 13, "the rest": 4}}, "ground_state": {"method": "r²SCAN+rVV10", "program": "our DFT code", "energy_above_hull_meV_per_atom": 19, "magnetic_order": "none"}, "notes_on_the_results": {"notes": ["Part of In 5p lies far down, among the s bands, which pull its lower mark down to −11.2 eV, and can pull its centre too, which comes out at −4.65 eV, so neither is given as a value."]}, "run_times": {"this_property": ["Our DFT code, r²SCAN+rVV10 single point with density of states (11 atoms, 4×4×4 k-mesh, 9×9×9 k-mesh for the density of states): 48 s on 16 vCPUs (AMD EPYC)."]}}